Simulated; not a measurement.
{"formula": "Cs2CeI2Br4", "space_group": "I4/mmm", "property": "relaxed structure and formation energy", "method": {"name": "r²SCAN+rVV10", "program": "dft", "known_error": "On compounds with a large volume per atom in our tests, it missed measured formation enthalpies by 0.06 eV per atom and volumes by 1.7% on average. Its competing phases and elements may have used any of our builds. Put on one zero, their energies agreed within 0.13 meV per atom in nine of ten, but about one magnetic run in fifty ended in another state."}, "notes": ["A learned potential took the relaxation's first steps, and DFT finished it. No distortion of lower symmetry was looked for, except any that an order of spins or orbitals brings, so the crystal may be unstable against one.", "The values with spin–orbit coupling rest on a further run, with no atom moved. All the others leave it out.", "The hull is built from a list of measured and predicted phases of these elements, in the same method. Most of those were relaxed by a learned potential and then loosely by DFT, which in a few left the potential's cell as it was.", "The formation energy is relative to bcc Cs, fcc Ce, solid I₂ and solid Br₂.", "Our list of phases has no other structure of this formula, so none was compared.", "r²SCAN leaves the 4f electron of trivalent Ce at the Fermi level, which can make an insulator a metal. A partly filled 4f shell has several states in r²SCAN, and a calculation can end in one that is up to 0.1 eV per atom above the lowest.", "With spin–orbit coupling a gap in r²SCAN+rVV10 is usually too narrow, so it needn't be nearer the real one than the gap without."], "caution": "Some of these results are doubtful; see the notes after them.", "structure": {"cell": {"a": 7.985, "c": 11.313}, "sites": [["Cs", "4d", 0, 0.5, 0.25], ["Ce", "2a", 0, 0, 0], ["I", "4e", 0, 0, 0.2661], ["Br", "8h", 0.2455, 0.2455, 0]], "relaxed_in": "r²SCAN+rVV10", "before_relaxation": {"source": "a calculated one from the Alexandria database", "space_group": "I4/mmm", "cell": {"a": 8.307, "c": 11.646}, "sites": [["Cs", "4d", 0, 0.5, 0.25], ["Ce", "2a", 0, 0, 0], ["I", "4e", 0, 0, 0.2612], ["Br", "8h", 0.2377, 0.2377, 0]]}}, "values": {"formation_energy_eV_per_atom": -1.849, "energy_above_hull_meV_per_atom": 16, "cohesive_energy_eV_per_atom": 3.49, "band_gap_eV": 1.08, "gap_is_direct": true, "least_direct_gap_eV": 1.08, "density_g_per_cm3": 4.51, "volume_Å3_per_atom": 40.07, "magnetic_order": "none", "formation_energy_with_spin_orbit_eV_per_atom": -1.848, "band_gap_with_spin_orbit_eV": 0.86, "least_direct_gap_with_spin_orbit_eV": 0.86, "dimensions_of_bonding": 3, "is_polar": false, "nearest_neighbours_Å": {"Ce–Br": 2.77, "Ce–I": 3.01, "Cs–Br": 4.0}, "neighbours": {"Cs": "8 Br at 4.00 Å and 4 I at 4.00 Å [CsBr₈I₄ cuboctahedron]", "Ce": "4 Br at 2.77 Å and 2 I at 3.01 Å [CeBr₄I₂ octahedron]", "I": "1 Ce at 3.01 Å and 4 Cs at 4.00 Å", "Br": "1 Ce at 2.77 Å and 4 Cs at 4.00 Å"}, "lowest_mixture_of_other_formulas": [{"formula": "Cs2CeBr5", "space_group": "Pnma", "share_of_atoms": 0.593, "formation_energy_eV_per_atom": -2.168, "structure_is_by_analogy": true}, {"formula": "CsI3", "space_group": "Pnma", "share_of_atoms": 0.198, "formation_energy_eV_per_atom": -0.954, "structure_is_from": "the Materials Project"}, {"formula": "Cs2CeI6", "space_group": "Fm-3m", "share_of_atoms": 0.111, "formation_energy_eV_per_atom": -1.58, "structure_is_from": "Alexandria"}, {"formula": "CeBr3", "space_group": "P6_3/m", "share_of_atoms": 0.099, "formation_energy_eV_per_atom": -2.185, "structure_is_from": "the Materials Project"}], "energy_above_that_mixture_meV_per_atom": 16}, "notes_on_the_results": {"notes": ["No moments survive from a start with parallel spins.", "The band gap is direct, at Γ.", "At its size, the gap in r²SCAN+rVV10 is typically 20 to 40% too narrow, by our tests, and can be under half the real one.", "Its Ce comes out tetravalent, with no moment, which is doubtful in a compound without N, O, F or Cl: in our tests Ce was trivalent in all 30 such compounds that had a gap and a measured structure, though most of their formulas ask for that. So the real crystal, if it exists, may have moments on Ce, and then a narrower gap or none, whatever the method's usual error."]}, "run_times": {"relaxation_and_ground_state": ["The learned potential PET-MAD, first guess at the structure, which DFT may not use (9 atoms): 12 s on 4 vCPUs (Intel Xeon).", "r²SCAN+rVV10 single point, 2 runs (9 atoms): 9 s (3×3×3 k-mesh, spin-polarised) and 9 s (16 k-points) on 4 vCPUs (AMD EPYC).", "r²SCAN+rVV10 relaxation (9 atoms, 3×3×3 k-mesh, 7 steps): 11 s on 4 vCPUs (AMD EPYC).", "r²SCAN+rVV10 relaxation (9 atoms, 5×5×5 k-mesh, 2 steps): 8 s on 16 vCPUs (AMD EPYC).", "r²SCAN+rVV10 single point with band energies, 2 runs (9 atoms, 3×3×3 k-mesh): 8 s (bands at 3 k-points) and 12 s (bands at 29 k-points) on 4 vCPUs (AMD EPYC).", "r²SCAN+rVV10+SOC single point with band energies, 2 runs (9 atoms, 16 k-points): 11 s (with a search for the band edges over many further k-points) and 12 s (bands at 9 k-points) on 16 vCPUs (AMD EPYC).", "Together these used 12 vCPU-minutes."]}}